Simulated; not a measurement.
{"formula": "NaSb3O4Br2", "space_group": "Amm2", "property": "effective masses", "method": {"name": "r²SCAN without spin–orbit coupling or phonons, as the bare bands' conductivity masses, averaged over each edge's carriers at 300 K", "program": "The DFT code and BoltzTraP2 26.3.1", "known_error": "In our tests against HSE06 with spin–orbit coupling, r²SCAN's mean masses were 8% off for the electrons of 12 semiconductors and 13% off for the holes of nine, which were mostly too light."}, "notes": ["A carrier's mass is the harmonic mean over directions.", "The distance to the next band is the least at one k-point, among the states within 0.1 eV of the edge.", "Spin–orbit coupling on its heavy atoms can change the masses markedly.", "Coordinates of k are in the reciprocal axes of the conventional cell.", "The remaining notes are on the crystal's structure and ground state.", "The gap in r²SCAN is typically 20 to 30% too narrow, by our tests."], "structure": {"cell": {"a": 5.384, "b": 5.396, "c": 12.501}, "sites": [["Na", "2a", 0, 0, 0], ["Sb", "2a", 0, 0, 0.3036], ["Sb", "2b", 0.5, 0, 0.4723], ["Sb", "2b", 0.5, 0, 0.8029], ["O", "8f", 0.2599, 0.2391, 0.3843], ["Br", "2a", 0, 0, 0.6381], ["Br", "2b", 0.5, 0, 0.1273]], "relaxed_in": "r²SCAN", "starting_structure": "a calculated one, made by putting other elements into a structure from the Materials Project or the Crystallography Open Database and relaxing it with the learned potential PET-OMat"}, "values": {"electron_mass_mₑ": 0.6, "electron_masses_by_direction_mₑ": {"along b": 0.43, "along a": 0.53, "along c": 1.3}, "electron_density_of_states_mass_mₑ": 0.65, "effective_density_of_conduction_states_at_300_K_per_cm3": 1.3e+19, "conduction_bottom_at": "zone-boundary point k = (0, 0, 1)", "distance_to_the_next_conduction_band_eV": 0.57, "hole_mass_mₑ": 1.2, "hole_masses_by_direction_mₑ": {"along b": 0.76, "along a": 1.4, "along c": 2.1}, "hole_density_of_states_mass_mₑ": 2.0, "effective_density_of_valence_states_at_300_K_per_cm3": 7e+19, "valence_top_at": "near k = (0.5, 0.4, 1)", "distance_to_the_next_valence_band_eV": 0.65}, "ground_state": {"method": "r²SCAN", "program": "dft", "energy_above_hull_meV_per_atom": 30, "magnetic_order": "none"}, "run_times": {"this_property": ["r²SCAN single point with band energies, 2 runs (10 atoms, 75 k-points): 18 s (bands at 35 k-points) and 28 s (bands at 62 k-points) on 4 vCPUs (Intel Xeon).", "r²SCAN single point with band energies, 4 runs (10 atoms, 75 k-points): from 11 s (bands at 320 k-points) to 22 s (bands at 280 k-points) on 16 vCPUs, summing to 64 s.", "BoltzTraP2, band interpolation and Boltzmann transport (10 atoms, 2 bands, 591 irreducible k-points): 18 s on 4 vCPUs (AMD EPYC).", "Together these used 21 vCPU-minutes."]}}